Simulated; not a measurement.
{"formula": "Ca2CdSb2", "space_group": "Cmc2_1", "property": "electric field gradients and quadrupole couplings", "method": {"name": "r²SCAN+rVV10", "program": "dft", "known_error": "In our tests on 74 crystals, 83 quadrupole couplings of various elements lay typically 10% from the measured ones, and within 25% four times in five, though small ones can be far off."}, "notes": ["The gradients are for atoms at rest. Vzz is the tensor's principal value of largest size. A coupling is the size of eQVzz/h, for the isotope's tabulated quadrupole moment Q (Stone, IAEA, INDC(NDS)-0833, 2021). A site's number counts its element's sites in the structure's order.", "Spin–orbit coupling is left out, which can move the gradients at and beside Sb. In our tests it moved some heavy elements' by next to nothing, and Bi's in Bi₂Se₃ by over half.", "The remaining notes are on the crystal's structure and ground state.", "Without spin–orbit coupling, a narrow gap in r²SCAN+rVV10 of a compound of Sb, Te, Hg or Tl can be too wide as well as too narrow.", "With spin–orbit coupling a gap in r²SCAN+rVV10 is usually too narrow, so it needn't be nearer the real one than the gap without."], "values": {"sites": {"Ca1": {"Vzz_1e21_V_per_m2": 1.16, "asymmetry": 0.21, "isotope": "43Ca", "quadrupole_coupling_size_MHz": 1.15, "highest_NQR_line_MHz": 0.245}, "Ca2": {"Vzz_1e21_V_per_m2": 1.71, "asymmetry": 0.08, "isotope": "43Ca", "quadrupole_coupling_size_MHz": 1.69, "highest_NQR_line_MHz": 0.361}, "Cd": {"Vzz_1e21_V_per_m2": 5.3, "asymmetry": 0.44}, "Sb1": {"Vzz_1e21_V_per_m2": -16.2, "asymmetry": 0.04, "Vzz_axis": "at 83° to its shortest bond (to Cd)", "isotope": "121Sb", "quadrupole_coupling_size_MHz": 213, "highest_NQR_line_MHz": 63.8}, "Sb2": {"Vzz_1e21_V_per_m2": 14.9, "asymmetry": 0.59, "Vzz_axis": "at 43° to its shortest bond (to Cd)", "isotope": "121Sb", "quadrupole_coupling_size_MHz": 196, "highest_NQR_line_MHz": 55.5}}}, "structure": {"cell": {"a": 4.619, "b": 17.438, "c": 7.27}, "sites": [["Ca", "4a", 0, 0.0228, 0], ["Ca", "4a", 0, 0.1979, 0.3152], ["Cd", "4a", 0, 0.4017, 0.1719], ["Sb", "4a", 0, 0.1786, 0.7859], ["Sb", "4a", 0, 0.4327, 0.7797]], "relaxed_in": "r²SCAN+rVV10", "starting_structure": "a calculated one from the Open Quantum Materials Database"}, "ground_state": {"method": "r²SCAN+rVV10", "program": "dft", "energy_above_hull_meV_per_atom": 0, "magnetic_order": "none"}, "notes_on_the_results": {"notes": ["By Löwdin's projections, Sb1's p orbital along the axis of Vzz holds 1.53 electrons, and the two across it 1.42 each on average; Sb2's p orbital along the axis of Vzz holds 1.39 electrons, and the two across it 1.46 each on average. These counts move charge from anions to cations, so they compare only between sites with like neighbours, and to about 0.03 electron. In our tests an imbalance of under 0.2 electron followed the gradient poorly."]}, "run_times": {"this_property": ["r²SCAN+rVV10 single point with electric field gradients (10 atoms, 160 k-points): 63 s on 4 vCPUs (Intel Xeon).", "r²SCAN+rVV10 single point (10 atoms, 160 k-points): 82 s on 4 vCPUs (Intel Xeon).", "Together these used 9.7 vCPU-minutes."]}}